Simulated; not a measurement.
{"formula": "TlInP2Se6", "space_group": "P-1", "property": "band gap", "method": {"name": "HSE06, without phonons or spin–orbit coupling, but for the values that name the coupling", "program": "dft", "known_error": "In our tests on 150 semiconductors to which it gave 1 to 4 eV, HSE06 missed the measured gap by 0.3 eV on average, and was up to about 1 eV too narrow in ionic ones."}, "notes": ["HSE06's band edges were sought on its k-mesh, at points where the ground state's bands lie at or near their edges, and where its own levels pointed to a narrower gap. So a place that symmetry doesn't fix is usually taken from those bands, and is only rough.", "The change that spin–orbit coupling makes to the gap is from HSE06 made self-consistent with it.", "Coordinates of k are in the reciprocal axes of the conventional cell."], "structure": {"cell": {"a": 6.47, "b": 7.585, "c": 12.169, "alpha": 100.61, "beta": 93.65, "gamma": 113.3}, "sites": [["Tl", "2i", 0.185, 0.3244, 0.0385], ["In", "2i", 0.293, 0.0689, 0.5919], ["P", "2i", 0.0689, 0.6562, 0.2958], ["P", "2i", 0.1996, 0.9485, 0.2458], ["Se", "2i", 0.0545, 0.2848, 0.5383], ["Se", "2i", 0.0944, 0.9788, 0.7758], ["Se", "2i", 0.2003, 0.5556, 0.8321], ["Se", "2i", 0.3292, 0.9146, 0.0897], ["Se", "2i", 0.3585, 0.5775, 0.3152], ["Se", "2i", 0.4685, 0.1587, 0.3898]], "relaxed_in": "r²SCAN+rVV10", "starting_structure": "a measured one from the Crystallography Open Database"}, "values": {"band_gap_eV": 2.18, "gap_type": "indirect", "valence_top_at": "zone-boundary point k = (0, 0.5, 0)", "conduction_bottom_at": "near k = (0, −0.09, 0.4)", "least_direct_gap_eV": 2.35, "least_direct_gap_at": "near k = (−0.46, 0.35, 0.39)", "band_gap_with_spin_orbit_eV": 2.15, "least_direct_gap_with_spin_orbit_eV": 2.29}, "ground_state": {"method": "r²SCAN+rVV10", "program": "dft", "energy_above_hull_meV_per_atom": 0, "band_gap_eV": 1.77, "band_gap_with_spin_orbit_eV": 1.74, "magnetic_order": "none"}, "run_times": {"this_property": ["HSE06 single point with band energies (20 atoms, 18 k-points, bands at 14 k-points): 47 s on 32 vCPUs (AMD EPYC).", "HSE06 single point with band energies (20 atoms, 12 k-points, bands at 3 k-points): 28 s on 16 vCPUs (AMD EPYC).", "HSE06+SOC single point with band energies (20 atoms, 12 k-points, bands at 3 k-points): 2.3 min on 32 vCPUs (AMD EPYC).", "Together these used 1.8 vCPU-hours."]}}